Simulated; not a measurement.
{"formula": "Sr4N2S", "space_group": "Cmcm", "property": "effective masses", "method": {"name": "r²SCAN without spin–orbit coupling or phonons, as the bare bands' conductivity masses, averaged over each edge's carriers at 300 K", "program": "The DFT code and BoltzTraP2 26.3.1", "known_error": "In our tests against HSE06 with spin–orbit coupling, r²SCAN's mean masses were 8% off for the electrons of 12 semiconductors and 13% off for the holes of nine, which were mostly too light."}, "notes": ["A carrier's mass is the harmonic mean over directions.", "The distance to the next band is the least at one k-point, among the states within 0.1 eV of the edge.", "Coordinates of k are in the reciprocal axes of the conventional cell."], "structure": {"cell": {"a": 3.93, "b": 12.969, "c": 12.75}, "sites": [["Sr", "4a", 0, 0, 0], ["Sr", "4c", 0, 0.4435, 0.25], ["Sr", "8f", 0, 0.2666, 0.6059], ["N", "8f", 0, 0.3625, 0.0683], ["S", "4c", 0, 0.1082, 0.25]], "relaxed_in": "r²SCAN", "starting_structure": "a calculated one from the Alexandria database"}, "values": {"electron_mass_mₑ": 0.36, "electron_masses_by_direction_mₑ": {"along c": 0.33, "along b": 0.37, "along a": 0.37}, "electron_density_of_states_mass_mₑ": 0.33, "effective_density_of_conduction_states_at_300_K_per_cm3": 4.8e+18, "conduction_bottom_at": "Γ", "distance_to_the_next_conduction_band_eV": 0.59, "hole_mass_mₑ": 1.4, "hole_masses_by_direction_mₑ": {"along a": 0.64, "along b": 2.4, "along c": 4.0}, "hole_density_of_states_mass_mₑ": 1.7, "effective_density_of_valence_states_at_300_K_per_cm3": 5.5e+19, "valence_top_at": "zone-boundary point k = (0, 1, 0)", "distance_to_the_next_valence_band_eV": 0.0}, "ground_state": {"method": "r²SCAN", "program": "dft", "energy_above_hull_meV_per_atom": 28, "magnetic_order": "none"}, "notes_on_the_results": {"notes": ["The remaining notes are on the crystal's structure and ground state.", "At its size, the gap in r²SCAN is typically 20 to 40% too narrow, by our tests, and can be under half the real one."]}, "run_times": {"this_property": ["r²SCAN single point with band energies, 6 runs (14 atoms, 80 k-points): from 7 s (bands at 50 k-points) to 16 s (bands at 320 k-points) on 16 vCPUs (AMD EPYC), summing to 76 s.", "BoltzTraP2, band interpolation and Boltzmann transport (14 atoms, 8 bands, 404 irreducible k-points): 12 s on 4 vCPUs (AMD EPYC).", "Together these used 21 vCPU-minutes."]}}